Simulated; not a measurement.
{"formula": "Mg6PtAu12", "space_group": "R-3", "property": "electric field gradients and quadrupole couplings", "method": {"name": "r²SCAN", "program": "dft", "known_error": "These runs use's own PAW data, which differ from the ground state's."}, "notes": ["The gradients are for atoms at rest. Vzz is the tensor's principal value of largest size. A coupling is the size of eQVzz/h, for the isotope's tabulated quadrupole moment Q (Stone, IAEA, INDC(NDS)-0833, 2021). A site's number counts its element's sites in the structure's order.", "Spin–orbit coupling is left out, which can move the gradients at and beside Pt and Au. In our tests it moved some heavy elements' by next to nothing, and Bi's in Bi₂Se₃ by over half.", "We haven't compared a gradient at Pt with measurement, so the known error doesn't cover it."], "caution": "Some of these results are doubtful; see the notes after them.", "structure": {"cell": {"a": 9.95, "c": 11.833}, "sites": [["Mg", "18f", 0.0237, 0.4289, 0.7108], ["Pt", "3a", 0, 0, 0], ["Au", "18f", 0.0328, 0.1848, 0.8158], ["Au", "18f", 0.0534, 0.8438, 0.41]], "relaxed_in": "r²SCAN", "starting_structure": "a calculated one from the Alexandria database"}, "values": {"sites": {"Mg": {"Vzz_1e21_V_per_m2": 1.17, "asymmetry": 0.28, "isotope": "25Mg", "quadrupole_coupling_size_MHz": 5.62, "highest_NQR_line_MHz": 1.66}, "Pt": {"Vzz_1e21_V_per_m2": -15.9, "asymmetry": 0.0}, "Au1": {"Vzz_1e21_V_per_m2": -22.1, "asymmetry": 0.76, "Vzz_axis": "towards a neighbouring Pt", "isotope": "197Au", "quadrupole_coupling_size_MHz": 292, "highest_NQR_line_MHz": 159}, "Au2": {"Vzz_1e21_V_per_m2": 19.3, "asymmetry": 0.91, "Vzz_axis": "at 68° to its shortest bond (to Au)", "isotope": "197Au", "quadrupole_coupling_size_MHz": 255, "highest_NQR_line_MHz": 144}}}, "ground_state": {"method": "r²SCAN", "program": "dft", "energy_above_hull_meV_per_atom": 60, "magnetic_order": "none"}, "notes_on_the_results": {"notes": ["By Löwdin's projections in the DFT code, Au1's d orbitals hold 9.80 electrons, and dxy + dx²−y² − (dxz + dyz)/2 − dz² is +0.04, with z along the axis of Vzz; Au2's d orbitals hold 9.81 electrons, and dxy + dx²−y² − (dxz + dyz)/2 − dz² is −0.04, with z along the axis of Vzz. These counts move charge from anions to cations, so they compare only between sites with like neighbours, and to about 0.03 electron. A positive imbalance makes Vzz more positive, but uneven p orbitals, which aren't counted, often outweigh it.", "The gradient at Pt is what is left of large parts that cancel.", "The gradient at Au1 and Au2 is less sure than the known error says. Those of linear gold(I) were 11 to 38% too small, and those of square-planar gold(III) up to 1.9 mm/s off, most of all where the measured one is near zero.", "At Mg and Pt, a coarser mesh of k-points may change the gradient by up to a quarter, or by 0.04 × 10²¹ V/m² where it is small.", "Where the asymmetry is near 1, Vzz's sign and axis say little."]}, "run_times": {"this_property": ["r²SCAN single point with electric field gradients (19 atoms, 648 k-points): 37 s on 16 vCPUs (Intel Xeon).", "r²SCAN single point with electric field gradients on a coarser k-mesh as a check (19 atoms, 250 k-points): 66 s on 4 vCPUs (Intel Xeon).", "r²SCAN single point (19 atoms, 250 k-points): 35 s on 16 vCPUs (Intel Xeon).", "Together these used 24 vCPU-minutes."]}}